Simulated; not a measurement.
{"conductor": "WSi2 (C11b)", "space_group": "I4/mmm (139)", "shape": "a free-standing wire along [100]", "atoms_in_the_bare_cut's_repeat": "W26Si52", "nominal_diameter_nm_at_r²SCAN's_lattice": 2.04, "series": ["The wires of WSi2 (C11b) along [100]"], "about": "The ballistic conductance counts the channels that are open along the current, with the atoms at rest. It's the most that this perfect periodic structure could pass, with ideal contacts, and isn't a resistivity: a real line conducts far less once it's longer than a mean free path, and roughness can scatter its surface's states most.", "method": "Plane-wave PAW DFT in VASP, in r²SCAN, PBEsol and RPBE, at 450 eV, with the datasets Si and W_sv, about 11 Å of vacuum and no dipole correction. The structure is r²SCAN's, and in PBEsol and RPBE it's scaled evenly to that method's own bulk volume, without being relaxed again. The self-consistent run, which gives the work function, has a Gaussian smearing of 0.06 eV, and k-points that span 60 Å or more. In its fixed potential we took the bands and their slopes at 75 k-points in r²SCAN, on a mesh that is 3 times as fine near the Fermi level. Our own script then continued each level linearly across its cell of that mesh, found the chemical potential at 300 K, and averaged the number of open channels over the electrons' energies. The bulk's values are calculated likewise, along the same direction. The nominal diameter and cross-section are those of a cylinder that holds the conductor's atoms at the bulk's mean volume for an atom. The excess energy is at 0 K, over as much of the bulk crystal as its atoms make. 1 fΩ m² is 10⁻¹⁵ Ω m², and one quantum is 77.5 µS.", "structure_found_by": "Of the round cuts of about this diameter through the crystal, we took the one that breaks the fewest bonds for its girth and keeps near the formula, by a count of bonds and not by DFT. It keeps r²SCAN's bulk lattice along its axis, in the shortest repeat. PBEsol relaxed all its atoms, both as cut and from a shaken start with no symmetry. The shaken one ended no lower, to within 19 meV, so r²SCAN then relaxed the other. Longer repeats and other packings weren't searched, so it needn't be the lowest form, and a real wire might reconstruct or break up. r²SCAN's relaxation has 0.1 eV of smearing, and k-points that span 40 Å or more. With those it also tried a start with parallel moments and one with mixed signs. The cell is 0.028 eV lower with moments, so it was relaxed again with them, and the other methods start from those. Each method's final run also started from larger moments, whose state is taken, with no further relaxation, if it's over 3 meV lower. Another magnetic order may be lower still.", "tests": "Our sums gave free electrons' exact conductance within 1% in one, two and three dimensions, but they can miscount at a node or a small gap, usually upwards, unless the mesh there is very fine. Several metals' bulk conductances are within about 1% of those that a second code, our DFT code, gave by another method, and CoSi's and CuAl2's within 3%. A finer mesh moved most tested bulks' by at most about 1%. In six wires, of Cu, Ru, Mo, NiAl, CoSi and NbAs, a cutoff of 600 eV, 5 Å more vacuum or denser k-points in the self-consistent run moved r²SCAN's conductance by at most 1.3%, its excess energy by 0.2% and its work function by 0.09 eV (2%). Two other settings matter more. ", "lab_check": "The conductance hasn't been checked against measurements. The work functions missed our check, on 24 clean faces of ten elements, in films of 1.5 nm or more, against Derry, Kern and Worth's recommended values (as arXiv:1902.07811 quotes them). On average r²SCAN's were 0.28 eV (5.9%) off, PBEsol's 0.20 eV (4.2%) and RPBE's 0.41 eV (8.7%), mostly too low, where our mark was 5%. Their changes between faces were 38 to 43% off, against a mark of 35%, though about 89% had the right sign.", "doubts": ["Some of these results are doubtful; see the notes after them."], "results": {"r²SCAN": {"ballistic_conductance_along": {"[100]": {"in_quanta_of_2e2_over_h": 14.1, "per_area_of_the_cross_section_per_fOhm_m2": 0.334, "the_bulk's_per_fOhm_m2": 0.129, "over_the_bulk's": 2.6, "quanta_with_the_chemical_potential_shifted_by_eV": {"-0.2": 13.8, "-0.1": 14.2, "+0.1": 13.0, "+0.2": 10.9}, "percent_in_the_up_spin": 44, "conductivity_over_the_bulk's_if_all_states_had_one_lifetime": 1.02}}, "density_of_states_at_the_chemical_potential_per_eV_and_atom_of_the_conductor": 0.374, "the_bulk's_density_of_states": 0.0638, "work_function_eV": 4.63, "excess_energy_eV_per_atom": 0.461, "excess_energy_per_nominal_surface_J_m2": 2.8, "moments_in_the_atoms'_spheres_muB": {"least": -0.02, "most": 0.44, "sum": 1.64}}, "PBEsol": {"lengths_scaled_by": 0.9988, "ballistic_conductance_along": {"[100]": {"in_quanta_of_2e2_over_h": 14.5, "per_area_of_the_cross_section_per_fOhm_m2": 0.346, "the_bulk's_per_fOhm_m2": 0.136, "over_the_bulk's": 2.55, "quanta_with_the_chemical_potential_shifted_by_eV": {"-0.2": 16.0, "-0.1": 15.3, "+0.1": 12.4, "+0.2": 11.2}, "conductivity_over_the_bulk's_if_all_states_had_one_lifetime": 0.973}}, "density_of_states_at_the_chemical_potential_per_eV_and_atom_of_the_conductor": 0.46, "the_bulk's_density_of_states": 0.073, "work_function_eV": 4.6, "excess_energy_eV_per_atom": 0.483, "excess_energy_per_nominal_surface_J_m2": 2.94, "moments_in_the_atoms'_spheres_muB": "none"}, "RPBE": {"lengths_scaled_by": 1.0097, "ballistic_conductance_along": {"[100]": {"in_quanta_of_2e2_over_h": 14.6, "per_area_of_the_cross_section_per_fOhm_m2": 0.339, "the_bulk's_per_fOhm_m2": 0.131, "over_the_bulk's": 2.59, "quanta_with_the_chemical_potential_shifted_by_eV": {"-0.2": 16.4, "-0.1": 15.4, "+0.1": 12.7, "+0.2": 11.1}, "conductivity_over_the_bulk's_if_all_states_had_one_lifetime": 0.989}}, "density_of_states_at_the_chemical_potential_per_eV_and_atom_of_the_conductor": 0.466, "the_bulk's_density_of_states": 0.0739, "work_function_eV": 4.44, "excess_energy_eV_per_atom": 0.409, "excess_energy_per_nominal_surface_J_m2": 2.44, "moments_in_the_atoms'_spheres_muB": "none"}}, "agreement_on_the_conductance_per_area": {"[100]": {"range_across_methods_as_percent_of_their_mean": 4, "it_is": "above the bulk's in every method"}}, "inside_the_wire": {"about": "In r²SCAN. The shares of the conductance along [100] weigh each state by its projections on the atoms' spheres, which favour d orbitals.", "a_bond_joins_atoms_of_the_ideal_cut_within_A": 3.13, "percent_of_the_bulk's_bonds_lost": 13, "mean_change_in_a_bond's_length_percent": -0.5, "widest_distance_across_between_nuclei_A": 19.7, "percent_of_atoms_that_lost_a_bond": 37, "percent_of_the_conductance_on_those": 63}, "structure_in_r²SCAN": {"repeat_A": [[3.2138, 0.0, 0.0]], "currents'_directions": {"[100]": [1.0, 0.0, 0.0]}, "atoms_A": [["W", 0.0, 6.634, 13.423], ["Si", 1.607, 8.228, 14.722], ["Si", 1.607, 8.228, 12.124], ["W", 0.0, 9.804, 13.423], ["Si", 1.607, 5.039, 14.722], ["Si", 1.607, 5.039, 12.125], ["Si", 0.0, 6.635, 16.05], ["Si", 0.0, 6.635, 10.797], ["Si", 0.0, 9.827, 16.04], ["Si", 0.0, 9.827, 10.807], ["W", 1.607, 8.226, 9.492], ["W", 1.607, 8.226, 17.355], ["W", 0.0, 3.447, 13.423], ["Si", 1.607, 11.423, 14.717], ["Si", 1.607, 11.423, 12.13], ["W", 1.607, 5.049, 9.522], ["W", 1.607, 5.049, 17.325], ["Si", 0.0, 3.445, 16.055], ["Si", 0.0, 3.445, 10.792], ["Si", 0.0, 6.644, 18.665], ["Si", 0.0, 6.644, 8.182], ["W", 1.607, 11.394, 9.532], ["W", 1.607, 11.394, 17.315], ["W", 0.0, 12.99, 13.423], ["Si", 0.0, 9.84, 18.655], ["Si", 0.0, 9.84, 8.192], ["Si", 1.607, 1.86, 14.737], ["Si", 1.607, 1.86, 12.109], ["Si", 0.0, 13.026, 16.006], ["Si", 0.0, 13.026, 10.841], ["Si", 0.0, 3.42, 18.637], ["Si", 0.0, 3.42, 8.21], ["Si", 1.607, 8.245, 19.974], ["Si", 1.607, 8.245, 6.872], ["W", 1.607, 1.83, 9.488], ["W", 1.607, 1.83, 17.359], ["Si", 1.607, 5.017, 19.919], ["Si", 1.607, 5.017, 6.927], ["W", 0.0, 0.316, 13.423], ["Si", 1.607, 14.667, 14.74], ["Si", 1.607, 14.667, 12.107], ["Si", 0.0, 13.057, 18.595], ["Si", 0.0, 13.057, 8.252], ["Si", 1.607, 11.479, 19.901], ["Si", 1.607, 11.479, 6.946], ["Si", 0.0, 0.173, 15.99], ["Si", 0.0, 0.173, 10.856], ["W", 0.0, 6.622, 5.606], ["W", 0.0, 6.622, 21.241], ["W", 0.0, 9.88, 5.612], ["W", 0.0, 9.88, 21.235], ["W", 1.607, 14.566, 9.55], ["W", 1.607, 14.566, 17.297], ["Si", 1.607, 1.891, 19.948], ["Si", 1.607, 1.892, 6.899], ["W", 0.0, 3.466, 5.713], ["W", 0.0, 3.466, 21.134], ["W", 0.0, 16.079, 13.423], ["Si", 0.0, 0.129, 18.567], ["Si", 0.0, 0.129, 8.28], ["Si", 1.607, -1.309, 14.702], ["Si", 1.607, -1.309, 12.144], ["Si", 1.607, 8.255, 22.474], ["Si", 1.607, 8.255, 4.373], ["Si", 0.0, 16.229, 15.976], ["Si", 0.0, 16.229, 10.871], ["Si", 1.607, 4.948, 22.423], ["Si", 1.607, 4.949, 4.424], ["W", 0.0, 13.054, 5.755], ["W", 0.0, 13.054, 21.091], ["W", 1.607, -1.261, 9.672], ["W", 1.607, -1.261, 17.175], ["Si", 1.607, 14.599, 19.847], ["Si", 1.607, 14.599, 7.0], ["Si", 1.607, 11.582, 22.391], ["Si", 1.607, 11.582, 4.456], ["Si", 0.0, 16.44, 18.382], ["Si", 0.0, 16.44, 8.465]], "their_moments_muB": [0.0, 0.0, 0.0, 0.0, 0.0, 0.0, 0.0, 0.0, 0.0, 0.0, 0.0, 0.0, 0.01, 0.0, 0.0, 0.01, 0.01, 0.0, 0.0, 0.0, 0.0, 0.01, 0.01, 0.04, 0.0, 0.0, 0.0, 0.0, 0.0, 0.0, 0.0, 0.0, 0.0, 0.0, 0.08, 0.08, 0.0, 0.0, 0.08, 0.0, 0.0, 0.0, 0.0, 0.0, 0.0, -0.01, -0.01, 0.0, 0.0, -0.01, -0.01, 0.02, 0.02, 0.0, 0.0, 0.04, 0.04, 0.39, 0.01, 0.01, 0.01, 0.01, 0.0, 0.0, -0.01, -0.01, 0.0, 0.0, 0.0, 0.0, 0.4, 0.4, 0.0, 0.0, 0.0, 0.0, 0.0, 0.0]}, "notes_on_the_results": {"doubts": ["It has moments in r²SCAN, unlike the bulk in these runs. r²SCAN tends to overestimate a metal's moments, so they may be too large or spurious.", "The methods differ by over half on the largest moment, which is part of their spread.", "Its moments gain only 28 meV, on few k-points, and weren't checked on denser ones, which removed some such gains in other wires."]}, "run_times": ["r²SCAN relaxation of a bulk crystal, in VASP, 2 runs (3 atoms): 59 to 133 s each on 16 vCPUs (AMD EPYC, Intel Xeon).", "r²SCAN bands of a bulk crystal, in VASP (3 atoms): 1,541 s on 32 vCPUs (Intel Xeon).", "PBEsol relaxation of a bulk crystal, in VASP, 2 runs (3 atoms): 16 to 63 s each on 16 vCPUs (AMD EPYC, Intel Xeon).", "PBEsol bands of a bulk crystal, in VASP (3 atoms): 377 s on 32 vCPUs (Intel Xeon).", "RPBE relaxation of a bulk crystal, in VASP, 2 runs (3 atoms): 25 to 100 s each on 16 vCPUs (AMD EPYC, Intel Xeon).", "RPBE bands of a bulk crystal, in VASP (3 atoms): 729 s on 32 vCPUs (AMD EPYC).", "PBEsol relaxation of a wire, in VASP, 2 runs (78 atoms): 7,277 to 9,886 s each on 32 vCPUs (AMD EPYC).", "r²SCAN relaxation of a wire, in VASP, 2 runs (78 atoms): 9,628 to 12,020 s each on 32 vCPUs (AMD EPYC).", "r²SCAN single point of a wire, in VASP, 3 runs (78 atoms): 6,418 to 8,301 s each on 32 vCPUs (AMD EPYC, Intel Xeon).", "r²SCAN bands of a wire, in VASP (78 atoms): 31,263 s on 32 vCPUs (AMD EPYC).", "r²SCAN single point of a bulk crystal, in VASP (3 atoms): 231 s on 16 vCPUs (AMD EPYC).", "PBEsol bands of a wire, in VASP (78 atoms): 35,601 s on 32 vCPUs (AMD EPYC).", "PBEsol single point of a wire, in VASP (78 atoms): 4,625 s on 32 vCPUs (AMD EPYC).", "PBEsol single point of a bulk crystal, in VASP (3 atoms): 91 s on 16 vCPUs (Intel Xeon).", "RPBE bands of a wire, in VASP (78 atoms): 30,589 s on 32 vCPUs (AMD EPYC).", "RPBE single point of a wire, in VASP (78 atoms): 6,475 s on 32 vCPUs (AMD EPYC).", "RPBE single point of a bulk crystal, in VASP (3 atoms): 87 s on 16 vCPUs (Intel Xeon)."]}